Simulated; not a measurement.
{"formula": "ZnSiN2", "space_group": "I-42d", "property": "Seebeck coefficient against doping and temperature", "of": {"carriers": "electrons"}, "method": {"name": "Boltzmann equation at a constant relaxation time, on r²SCAN's bands with spin–orbit coupling", "program": "The DFT code and BoltzTraP2 26.3.1", "known_error": "In our only tests with gaps over 1 eV in r²SCAN, on three oxides and TiCoSb, whose gaps reach 2.2 eV, it fell short of all 14 measured coefficients, typically by a third."}, "notes": ["BoltzTraP2 interpolated the bands from 194 k-points that symmetry leaves distinct, and misses further points near the edges by about 1 meV.", "Each mass is that of one parabolic band with as many electrons and the same conductivity or Seebeck coefficient.", "The values without an axis are for grains of all orientations side by side.", "While one sign of carrier conducts, the coefficient depends on how the relaxation time changes with energy, and not on its length. The second set of values has scattering in proportion to the density of states, which in doped crystals missed measurements by more, nearly always falling short, and sometimes had the wrong sign.", "The highest power factor is sought among the dopings of 10¹⁷ to 10²¹ per cm³ that give the coefficient the carriers' own sign, and leave the Fermi level within 0.5 eV of the gap.", "Doping only moves the Fermi level in the static crystal's bands, which is crude at 10²¹ per cm³. Phonon drag and polarons are left out, and whether the crystal can be so doped or so heated isn't calculated.", "The remaining notes are on the crystal's structure and ground state.", "The gap in r²SCAN is typically 20 to 30% too narrow, by our tests."], "caution": "Some of these results are doubtful; see the notes after them.", "values": {"net_doping_per_cm3": [1e+18, 1e+19, 1e+20, 1e+21], "seebeck_coefficient_microvolt_per_K": {"300 K": [-386, -206, -76, null], "600 K": [-499, -305, -136, null], "900 K": [-559, -363, -180, null]}, "seebeck_coefficient_with_scattering_by_density_of_states_microvolt_per_K": {"300 K": [-302, -129, -46, null], "600 K": [-418, -230, -90, null], "900 K": [-486, -293, -127, null]}, "seebeck_coefficient_by_axis_microvolt_per_K": {"a": {"300 K": [-389, -209, -77, null], "600 K": [-501, -308, -137, null], "900 K": [-561, -364, -181, null]}, "c": {"300 K": [-380, -200, -73, null], "600 K": [-492, -299, -133, null], "900 K": [-554, -358, -177, null]}}, "conductivity_over_relaxation_time_1e18_per_ohm_m_s": {"300 K": [0.081, 0.8, 7.5, null], "600 K": [0.077, 0.77, 7.3, null], "900 K": [0.074, 0.74, 7.1, null]}, "conductivity_over_relaxation_time_by_axis_1e18_per_ohm_m_s": {"a": {"300 K": [0.082, 0.82, 7.9, null], "600 K": [0.08, 0.8, 7.7, null], "900 K": [0.077, 0.77, 7.5, null]}, "c": {"300 K": [0.079, 0.77, 6.7, null], "600 K": [0.071, 0.71, 6.5, null], "900 K": [0.067, 0.66, 6.3, null]}}, "fermi_level_above_the_conduction_band_bottom_eV": {"300 K": [-0.04, 0.03, 0.16, null], "600 K": [-0.15, -0.03, 0.14, null], "900 K": [-0.29, -0.11, 0.11, null]}, "conductivity_mass_in_electron_masses": {"300 K": [0.35, 0.35, 0.38, null], "600 K": [0.37, 0.37, 0.38, null], "900 K": [0.38, 0.38, 0.39, null]}, "seebeck_mass_in_electron_masses": {"300 K": [0.43, 0.47, 0.57, null], "600 K": [0.52, 0.53, 0.57, null], "900 K": [0.55, 0.56, 0.58, null]}, "highest_power_factor_over_relaxation_time_1e10_W_per_m_K2_s": {"300 K": 4.6, "600 K": 13, "900 K": 25}, "doping_at_that_power_factor_per_cm3": {"300 K": 5e+19, "600 K": 1e+20, "900 K": 2e+20}, "seebeck_coefficient_at_that_power_factor_microvolt_per_K": {"300 K": -109, "600 K": -126, "900 K": -131}, "gap_of_these_bands_eV": 3.76}, "structure": {"cell": {"a": 4.441, "c": 8.299}, "sites": [["Zn", "4a", 0, 0, 0], ["Si", "4b", 0, 0, 0.5], ["N", "8d", 0.3062, 0.25, 0.125]], "relaxed_in": "r²SCAN", "starting_structure": "a calculated one from the Alexandria database"}, "ground_state": {"method": "r²SCAN", "program": "dft", "energy_above_hull_meV_per_atom": 7, "magnetic_order": "none"}, "notes_on_the_results": {"notes": ["The bands have a gap of 3.76 eV, against a gap of 3.76 eV without spin–orbit coupling.", "Within 0.3 eV of their bottom, the conduction bands have minima at Γ (one valley) and at Γ (one valley, 0.06 eV higher).", "A null Seebeck coefficient at one doping is where the Fermi level would lie over 0.5 eV beyond the gap, which wasn't calculated.", "The remaining notes are on the crystal's structure and ground state.", "The crystal lies 7 meV per atom above another structure of this formula, one from the Materials Project in space group Pna2_1."]}, "run_times": {"this_property": ["r²SCAN+SOC single point with band energies, 2 runs (8 atoms, 5×5×5 k-mesh): 7 s (bands at 50 k-points) and 11 s (bands at 161 k-points) on 16 vCPUs (AMD EPYC).", "r²SCAN+SOC single point with band energies (8 atoms, 5×5×5 k-mesh, bands at 19 k-points): 11 s on 4 vCPUs (AMD EPYC).", "BoltzTraP2, band interpolation and Boltzmann transport (8 atoms, 12 bands, 194 irreducible k-points): 9 s on 4 vCPUs (AMD EPYC).", "BoltzTraP2, band interpolation and search for valleys (8 atoms, 12 bands, 194 irreducible k-points): 4 s on 4 vCPUs (AMD EPYC).", "Together these used 6.4 vCPU-minutes."]}}